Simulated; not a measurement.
{"material": "amorphous SiO₂/largely crystalline HfO₂ with an oxide layer of 50% La and 50% Sc", "family": "dipole layers between amorphous silica and largely crystalline hafnia", "design": {"dopant": "La", "codopant": "Sc", "share": 50}, "added_cations_1e14_per_cm2": {"La": 3.63, "Sc": 3.63}, "method": "Learned potentials made this structure. NEP89 quenched the two films, and PET-MAD relaxed them, and then, with every mass set to 25 u, melted the middle of the stack at 5000 K, held it at 3200 K for 4.5 ps, cooled it to 1400 K in 9 ps and then to 100 K, and relaxed it. r²SCAN at 500 eV (PAW, Γ point, dipole correction) then relaxed it for up to 12 steps, towards 0.12 eV/Å. Atoms tagged 0 stayed where the potentials put them, and those tagged 2 moved as one body. The undoped stacks' and crystalline oxides' values were calculated beforehand in the DFT code, with the same PAW files. A threshold shift is the vacuum step of a blank, which is the same stack with a layer of HfO₂, less this stack's.", "check_against_measurements": "This method missed its check: for six elements, differences between mean shifts were 0.32 V off, where 0.25 was allowed and predicting no change gives 0.44. That supports a large change's direction, and not its size. The other quantities are unchecked. Measured with Sc alone, in other stacks: −0.05 V for a whole film of its oxide, with fixed charge taken out (Adachi et al., ECS Transactions 11(4), 157, 2007).", "limits": "There is no silicon channel, gate metal or fixed charge, and the layer was put at the interface by hand. The potentials have no explicit long-range electrostatics. PET-MAD's energies favour large dipoles more than r²SCAN's do, so it probably exaggerates differences between layers. The slab's free faces can set its gap. The melt's height is fixed by an assumed volume for each oxide, which the added thickness mostly repeats.", "note": "This is one small glass. Its step scatters from glass to glass by 0.6 to 1.2 V, depending on the layer, so only the mean of many is a prediction. A state's shares are as the DFT code divides it among the atoms, and another division would give other shares.", "zero_of_the_shifts": "The blank only adds HfO₂ to HfO₂, which should shift nothing, yet its vacuum step lies 0.26 ± 0.05 V from that of the stack with no layer, for an unknown cause. So the zero of these shifts is unsure by about that much, and those from the blank were mostly more negative than the measured ones.", "threshold_shift_of_all_cells_V": {"mean": -0.437, "standard_error": 0.065, "cells": 128, "mean_from_the_stack_with_no_layer": -0.172}, "r2SCAN": {"vacuum_step_hafnia_less_silica_eV": -1.233, "slab_gap_eV": 4.265, "highest_filled_state_shares": {"Si": 0.01, "O": 0.94, "Hf": 0.01, "Sc": 0.02, "La": 0.01}, "lowest_empty_state_shares": {"Si": 0.02, "O": 0.34, "Hf": 0.24, "Sc": 0.31, "La": 0.1}, "threshold_shift_V": -0.849, "largest_force_left_eV_per_angstrom": 0.054, "dopants": {"La": {"effective_coordination_number": 5.74, "oxygen_bond_angstrom": 2.44, "share_of_its_oxygens_on_Si": 0.58, "share_of_its_oxygens_on_Hf": 0.5}, "Sc": {"effective_coordination_number": 4.9, "oxygen_bond_angstrom": 2.078, "share_of_its_oxygens_on_Si": 0.39, "share_of_its_oxygens_on_Hf": 0.67}}, "Si_O_Si_bridges": 40, "oxygens_on_one_Si": 16, "O_O_bonds": 0}, "structure_from_the_learned_potentials": {"cell_angstrom": [10.5, 10.5, 29.0], "elements": "Si Si Si O O Si O Si O O O O O Si O Si O Si O O O Si O O Si O O O O O Si Si Si O Si Si O Si O O O O Si O Si O O O O O Si Si O O O Si Si O O O Si O O Si O O O O O O O O Hf O O O Hf O O O O O O O O O O O Hf Hf O O O O Hf O Hf Hf Hf Hf Hf O O O O Hf O Hf O Hf Hf O O O O Hf O O Hf O Hf Hf Hf O O Hf Hf O Hf Hf O O O O Hf O O O O O O O O O Sc O O La O O O Sc O O La La Sc La O O Sc O O O", "tags": "10000010011110101010001000001111110011000001101000111111111011110110100012221221221222211111122111212121121212221121112221122111221221211122122111111111111111111111", "positions_angstrom": [[3.991, 4.476, 14.048], [4.351, 6.326, 8.851], [2.448, 8.462, 8.002], [2.838, 4.144, 6.162], [7.627, 9.33, 5.304], [5.653, 1.527, 7.751], [5.109, 0.796, 9.065], [7.677, 0.293, 5.998], [6.146, 0.677, 6.432], [0.008, 5.032, 12.983], [8.669, 8.494, 14.754], [4.105, 6.433, 10.444], [3.631, 4.933, 12.54], [7.079, 5.138, 6.104], [9.612, 9.043, 9.478], [1.261, 4.443, 6.412], [1.92, 5.257, 10.434], [0.442, 7.311, 6.352], [4.943, 9.382, 10.79], [1.574, 8.473, 6.618], [0.241, 3.421, 5.61], [9.214, 2.897, 5.927], [8.429, 4.804, 11.501], [8.537, 1.519, 5.268], [8.112, 7.9, 5.934], [5.745, 7.101, 8.692], [7.882, 7.853, 7.555], [10.353, 6.924, 7.803], [10.442, 3.666, 10.479], [9.86, 10.18, 11.921], [10.496, 7.716, 9.265], [9.02, 10.139, 10.512], [8.706, 6.357, 11.22], [10.177, 6.804, 10.622], [7.291, 6.694, 8.544], [4.309, 4.074, 6.84], [7.534, 9.621, 10.848], [7.552, 7.814, 13.825], [3.362, 9.729, 8.35], [4.557, 2.524, 7.153], [8.149, 4.062, 5.543], [8.451, 0.153, 7.416], [8.473, 1.536, 8.285], [7.836, 10.303, 17.82], [4.075, 10.262, 9.722], [7.405, 5.312, 7.696], [1.511, 8.244, 9.321], [3.285, 7.091, 7.916], [7.002, 2.208, 8.354], [9.685, 7.836, 5.5], [6.217, 9.722, 11.774], [9.79, 3.997, 11.918], [7.75, 6.786, 10.046], [3.99, 2.309, 11.826], [9.44, 2.746, 12.908], [2.672, 1.873, 11.078], [1.288, 6.205, 16.656], [9.01, 1.085, 9.758], [2.224, 2.741, 9.769], [4.376, 4.826, 8.275], [2.949, 5.963, 11.483], [8.518, 7.179, 12.611], [6.162, 0.56, 12.609], [1.272, 4.036, 9.606], [0.984, 4.418, 8.031], [2.827, 0.35, 10.542], [4.082, 5.791, 14.993], [9.368, 2.627, 7.525], [6.316, 8.526, 12.959], [7.318, 6.586, 5.37], [1.026, 5.926, 5.774], [5.529, 4.662, 5.915], [1.255, 9.811, 19.541], [3.816, 6.417, 21.91], [6.303, 1.171, 23.669], [3.816, 9.917, 21.912], [6.559, 2.924, 19.573], [6.345, 6.418, 21.712], [1.098, 6.413, 21.733], [5.186, 4.639, 20.125], [6.302, 4.669, 23.666], [3.503, 1.163, 23.73], [5.173, 1.31, 19.917], [8.742, 8.165, 23.732], [1.057, 4.664, 23.689], [6.303, 8.174, 23.662], [9.072, 2.91, 21.918], [7.717, 4.681, 19.778], [6.604, 9.966, 19.536], [4.013, 8.197, 18.3], [5.23, 8.134, 20.044], [10.392, 4.648, 19.94], [2.533, 6.182, 17.746], [6.344, 9.924, 21.708], [2.354, 6.414, 23.313], [0.267, 2.144, 15.086], [1.206, 6.437, 19.667], [9.095, 4.604, 18.22], [10.19, 1.162, 22.212], [9.163, 1.191, 18.482], [7.595, 9.915, 23.297], [3.001, 1.079, 16.159], [1.099, 9.915, 21.732], [0.917, 9.983, 14.317], [5.139, 9.899, 18.152], [2.354, 2.913, 23.312], [7.823, 6.173, 17.797], [10.187, 4.662, 22.215], [2.601, 9.726, 17.928], [7.595, 6.415, 23.299], [2.354, 9.914, 23.313], [9.072, 9.913, 21.916], [0.004, 8.111, 20.048], [2.434, 4.695, 19.923], [6.347, 2.913, 21.71], [1.349, 2.885, 19.627], [2.389, 1.107, 19.676], [7.736, 1.189, 19.939], [7.595, 2.912, 23.299], [3.502, 8.164, 23.729], [4.934, 4.667, 22.193], [3.946, 4.708, 18.569], [6.662, 6.489, 19.566], [1.1, 2.909, 21.73], [3.818, 2.916, 21.914], [0.122, 1.004, 13.283], [1.85, 2.715, 16.183], [8.732, 4.513, 16.005], [4.933, 8.168, 22.191], [4.935, 1.167, 22.192], [3.698, 9.523, 14.164], [1.058, 8.166, 23.69], [8.741, 4.662, 23.73], [0.164, 2.794, 17.925], [10.188, 8.165, 22.215], [0.064, 6.285, 17.815], [10.431, 1.209, 20.092], [3.973, 8.184, 16.282], [1.059, 1.166, 23.69], [8.745, 1.161, 23.731], [8.031, 2.867, 18.038], [9.072, 6.414, 21.92], [3.501, 4.666, 23.728], [7.685, 8.22, 19.423], [4.583, 7.74, 14.481], [1.519, 1.762, 12.243], [2.917, 3.369, 14.627], [6.411, 4.905, 16.045], [2.333, 7.159, 12.37], [2.499, 8.005, 19.696], [5.378, 3.404, 17.883], [2.476, 9.574, 15.741], [1.183, 7.52, 15.726], [5.401, 3.672, 14.283], [0.446, 7.879, 13.352], [4.453, 1.357, 13.779], [10.012, 3.999, 14.671], [8.951, 8.348, 17.322], [1.079, 4.77, 15.922], [6.583, 6.885, 14.733], [3.815, 0.99, 18.282], [5.156, 6.345, 18.108], [2.78, 3.065, 17.991], [10.453, 10.094, 18.016]]}, "structure_after_r2SCAN": {"cell_angstrom": [10.5, 10.5, 29.0], "elements": "Si Si Si O O Si O Si O O O O O Si O Si O Si O O O Si O O Si O O O O O Si Si Si O Si Si O Si O O O O Si O Si O O O O O Si Si O O O Si Si O O O Si O O Si O O O O O O O O Hf O O O Hf O O O O O O O O O O O Hf Hf O O O O Hf O Hf Hf Hf Hf Hf O O O O Hf O Hf O Hf Hf O O O O Hf O O Hf O Hf Hf Hf O O Hf Hf O Hf Hf O O O O Hf O O O O O O O O O Sc O O La O O O Sc O O La La Sc La O O Sc O O O", "tags": "10000010011110101010001000001111110011000001101000111111111011110110100012221221221222211111122111212121121212221121112221122111221221211122122111111111111111111111", "positions_angstrom": [[3.996, 4.315, 13.776], [4.351, 6.326, 8.851], [2.448, 8.462, 8.002], [2.838, 4.144, 6.162], [7.627, 9.33, 5.304], [5.653, 1.527, 7.751], [5.077, 0.838, 9.069], [7.677, 0.293, 5.998], [6.146, 0.677, 6.432], [-0.066, 4.933, 12.739], [8.596, 8.565, 14.496], [4.108, 6.423, 10.438], [3.516, 4.676, 12.278], [7.079, 5.138, 6.104], [9.63, 9.055, 9.337], [1.261, 4.443, 6.412], [1.808, 5.4, 10.376], [0.442, 7.311, 6.352], [4.842, 9.444, 10.774], [1.574, 8.473, 6.618], [0.241, 3.421, 5.61], [9.214, 2.897, 5.927], [8.398, 4.698, 11.214], [8.537, 1.519, 5.268], [8.112, 7.9, 5.934], [5.745, 7.101, 8.692], [7.882, 7.853, 7.555], [10.353, 6.924, 7.803], [10.474, 3.558, 10.32], [9.75, 10.043, 11.802], [10.502, 7.721, 9.238], [8.961, 10.091, 10.372], [8.693, 6.269, 11.154], [10.151, 6.854, 10.621], [7.291, 6.694, 8.544], [4.309, 4.074, 6.84], [7.443, 9.594, 10.544], [7.471, 7.802, 13.652], [3.362, 9.729, 8.35], [4.557, 2.524, 7.153], [8.149, 4.062, 5.543], [8.451, 0.153, 7.416], [8.473, 1.536, 8.285], [7.71, 10.254, 17.416], [4.009, 10.328, 9.702], [7.405, 5.312, 7.696], [1.522, 8.23, 9.33], [3.285, 7.091, 7.916], [7.002, 2.208, 8.354], [9.685, 7.836, 5.5], [6.227, 9.694, 11.604], [9.721, 3.876, 11.698], [7.75, 6.838, 10.035], [4.012, 2.062, 11.903], [9.314, 2.648, 12.686], [2.676, 1.88, 11.088], [1.194, 6.098, 16.291], [9.026, 1.091, 9.744], [2.422, 2.914, 9.842], [4.376, 4.826, 8.275], [2.938, 5.922, 11.432], [8.454, 6.954, 12.6], [6.386, 0.458, 12.538], [1.325, 4.068, 9.584], [0.984, 4.418, 8.031], [2.695, 0.405, 10.416], [4.082, 5.656, 14.672], [9.368, 2.627, 7.525], [6.302, 8.402, 12.654], [7.318, 6.586, 5.37], [1.026, 5.926, 5.774], [5.529, 4.662, 5.915], [1.125, 9.731, 19.148], [3.676, 6.349, 21.499], [6.163, 1.103, 23.258], [3.676, 9.849, 21.501], [6.448, 2.865, 19.165], [6.205, 6.35, 21.301], [0.958, 6.345, 21.322], [5.058, 4.562, 19.722], [6.162, 4.601, 23.255], [3.364, 1.096, 23.319], [5.054, 1.235, 19.507], [8.603, 8.097, 23.321], [0.918, 4.596, 23.278], [6.163, 8.106, 23.251], [8.932, 2.842, 21.507], [7.589, 4.609, 19.408], [6.473, 9.915, 19.117], [3.883, 8.1, 17.894], [5.103, 8.064, 19.635], [10.276, 4.574, 19.573], [2.444, 6.119, 17.365], [6.205, 9.856, 21.297], [2.215, 6.346, 22.902], [0.172, 2.034, 14.846], [1.11, 6.362, 19.277], [8.995, 4.545, 17.881], [10.05, 1.094, 21.802], [9.042, 1.135, 18.076], [7.456, 9.848, 22.886], [2.971, 0.987, 15.874], [0.959, 9.848, 21.321], [0.899, 9.91, 14.027], [5.019, 9.806, 17.713], [2.214, 2.845, 22.901], [7.753, 6.145, 17.48], [10.047, 4.594, 21.804], [2.475, 9.626, 17.564], [7.456, 6.347, 22.888], [2.214, 9.847, 22.902], [8.932, 9.845, 21.505], [-0.127, 8.036, 19.612], [2.323, 4.632, 19.529], [6.207, 2.846, 21.299], [1.239, 2.813, 19.249], [2.253, 1.012, 19.316], [7.613, 1.13, 19.535], [7.455, 2.844, 22.888], [3.363, 8.097, 23.318], [4.794, 4.599, 21.782], [3.843, 4.636, 18.174], [6.547, 6.446, 19.184], [0.96, 2.841, 21.319], [3.678, 2.848, 21.503], [0.036, 0.942, 13.075], [1.79, 2.611, 15.881], [8.676, 4.525, 15.695], [4.793, 8.1, 21.78], [4.795, 1.099, 21.782], [3.752, 9.539, 13.896], [0.919, 8.098, 23.279], [8.602, 4.594, 23.319], [0.076, 2.749, 17.548], [10.048, 8.097, 21.804], [-0.021, 6.16, 17.44], [10.292, 1.149, 19.69], [3.764, 8.033, 15.885], [0.919, 1.098, 23.279], [8.605, 1.093, 23.32], [7.927, 2.818, 17.642], [8.933, 6.346, 21.509], [3.362, 4.598, 23.317], [7.559, 8.189, 19.06], [4.396, 7.642, 14.054], [1.398, 1.829, 12.102], [2.981, 3.213, 14.428], [6.342, 4.922, 15.74], [2.543, 7.09, 12.486], [2.389, 7.92, 19.322], [5.287, 3.362, 17.467], [2.43, 9.535, 15.406], [1.007, 7.403, 15.37], [5.461, 3.619, 13.969], [0.375, 7.858, 13.088], [4.723, 1.238, 13.821], [9.935, 3.907, 14.416], [8.873, 8.282, 16.995], [1.058, 4.652, 15.568], [6.462, 6.994, 14.613], [3.687, 0.888, 17.936], [5.068, 6.269, 17.712], [2.707, 2.948, 17.674], [10.353, 10.058, 17.61]]}, "run_times": ["melt and quench of 2 cells with the learned potential PET-MAD, 64 runs (164 atoms): 2,180 to 5,998 s each on 4 vCPUs (AMD EPYC, Intel Xeon).", "r²SCAN relaxation, 128 runs (164 atoms): 141 to 934 s each on 16 vCPUs (AMD EPYC, Intel Xeon).", "HSE06 single point, 4 runs (164 atoms): 595 to 769 s each on 16 vCPUs (AMD EPYC, Intel Xeon)."]}